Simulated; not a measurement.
{"formula": "ScNbNi2Sn2", "space_group": "R3m", "property": "Mössbauer parameters", "of": {"nucleus": "119Sn"}, "method": {"name": "r²SCAN", "program": "dft", "known_error": "In our tests its isomer shifts missed 27 measured ones by 0.12 mm/s on average, and its splittings were typically a quarter off, and too large for tin(II)."}, "notes": ["The parameters are for atoms at rest. Velocities are for the γ ray of 23.87 keV. The splitting has the sign of eQVzz, for the excited level's tabulated quadrupole moment Q of −132 mb (Stone, IAEA, INDC(NDS)-0833, 2021). A site's number counts its element's sites in the structure's order.", "The isomer shift is against CaSnO₃ or SnO₂, from the density at the nucleus by a straight line that is fitted to the measured shifts of 27 sites. How well it ranks similar crystals hasn't been tested.", "Spin–orbit coupling is left out, which can move the gradients at and beside Sn. In our tests it moved some heavy elements' by next to nothing, and Bi's in Bi₂Se₃ by over half.", "The remaining notes are on the crystal's structure and ground state.", "In an intermetallic compound, boride, carbide or silicide of a transition metal, the gap in r²SCAN can be too wide as well as too narrow."], "structure": {"cell": {"a": 4.255, "c": 20.932}, "sites": [["Sc", "3a", 0, 0, 0], ["Nb", "3a", 0, 0, 0.4976], ["Ni", "3a", 0, 0, 0.3787], ["Ni", "3a", 0, 0, 0.8703], ["Sn", "3a", 0, 0, 0.2492], ["Sn", "3a", 0, 0, 0.7491]], "relaxed_in": "r²SCAN", "starting_structure": "a calculated one from the Materials Project"}, "values": {"sites": {"Sn1": {"isomer_shift_mm_per_s": 1.54, "quadrupole_splitting_mm_per_s": 0.25, "Vzz_1e21_V_per_m2": -3.05, "asymmetry": 0, "Vzz_axis": "along c (towards a neighbouring Ni)"}, "Sn2": {"isomer_shift_mm_per_s": 1.51, "quadrupole_splitting_mm_per_s": -0.25, "Vzz_1e21_V_per_m2": 2.97, "asymmetry": 0, "Vzz_axis": "along c (towards a neighbouring Ni)"}}, "mean_isomer_shift_mm_per_s": 1.53}, "ground_state": {"method": "r²SCAN", "program": "dft", "energy_above_hull_meV_per_atom": 0, "magnetic_order": "none"}, "notes_on_the_results": {"notes": ["By Löwdin's projections, Sn1's valence shell holds 1.39 s and 3.26 p electrons, of which the p orbital along the axis of Vzz holds 1.11 electrons, and the two across it 1.07 each on average; Sn2's valence shell holds 1.36 s and 3.24 p electrons, of which the p orbital along the axis of Vzz holds 1.06 electrons, and the two across it 1.09 each on average. These counts move charge from anions to cations, so they compare only between sites with like neighbours, and to about 0.03 electron. In our tests an imbalance of under 0.2 electron followed the gradient poorly. In a few test crystals an s electron was worth about +3.6 mm/s of shift, and a p electron −0.4."]}, "run_times": {"this_property": ["r²SCAN single point with electric field gradients (6 atoms, 392 k-points): 15 s on 4 vCPUs (AMD EPYC).", "r²SCAN single point (6 atoms, 392 k-points): 17 s on 4 vCPUs (AMD EPYC).", "Together these used 2.1 vCPU-minutes."]}}